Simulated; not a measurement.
{"formula": "Sn4TeSe2S", "space_group": "P2/m", "property": "Seebeck coefficient against doping and temperature", "of": {"carriers": "holes"}, "method": {"name": "Boltzmann equation at a constant relaxation time, on HSE06's bands with spin–orbit coupling, as our own script fitted them to its levels and r²SCAN's", "program": "The DFT code and BoltzTraP2 26.3.1", "known_error": "In our tests on five undoped semimetals at 300 K, it had the wrong sign in two, and missed the measured coefficients by 8 to 79 μV/K, while it gave another, Fe₂VAl, a false gap of about 1 eV. In later tests with the DFT code on ScAs and WSi₂, whose bands overlap by over 1 eV, it had the right signs, and missed their small coefficients by up to 7 μV/K. Our only test on a doped crystal whose bands overlap by over 0.1 eV in r²SCAN was Cu₃SbSe₄, which is really a semiconductor, and there it missed measured coefficients by up to 370 μV/K."}, "notes": ["BoltzTraP2 interpolated the bands from 735 k-points that symmetry leaves distinct, and misses further points near the edges by about 2 meV.", "Each mass is that of one parabolic band with as many holes and the same conductivity or Seebeck coefficient. Those are of the holes alone, and count the undoped crystal's own among them.", "The values without an axis are for grains of all orientations side by side. In so low a symmetry the axes are the conductivity's principal ones, which are found anew at each doping and temperature.", "While one sign of carrier conducts, the coefficient depends on how the relaxation time changes with energy, and not on its length. The second set of values has scattering in proportion to the density of states, which in doped crystals missed measurements by more, nearly always falling short, and sometimes had the wrong sign. Among undoped semimetals it had the measured sign in CoSi, NbP, NbAs, TaAs and ScAs, but on r²SCAN's bands not in Fe₂VAl.", "Doping only moves the Fermi level in the static crystal's bands, which is crude at 10²¹ per cm³. Phonon drag and polarons are left out, and whether the crystal can be so doped or so heated isn't calculated."], "caution": "Some of these results are doubtful; see the notes after them.", "values": {"net_doping_per_cm3": [1e+18, 1e+19, 1e+20, 1e+21], "seebeck_coefficient_microvolt_per_K": {"300 K": [-43, -33, 43, 41], "600 K": [-31, -21, 84, 73], "900 K": [1, 10, 97, 97]}, "seebeck_coefficient_with_scattering_by_density_of_states_microvolt_per_K": {"300 K": [38, 38, -23, 14], "600 K": [21, 19, -16, 25], "900 K": [11, 10, -2, 28]}, "seebeck_coefficient_by_axis_microvolt_per_K": {"best conducting": {"300 K": [-45, -36, 47, 42], "600 K": [-27, -16, 89, 74], "900 K": [10, 20, 101, 98]}, "second": {"300 K": [-45, -34, 46, 40], "600 K": [-24, -12, 88, 71], "900 K": [8, 18, 102, 95]}, "third": {"300 K": [-40, -30, 31, 43], "600 K": [-43, -34, 72, 74], "900 K": [-18, -9, 85, 98]}}, "conductivity_over_relaxation_time_1e18_per_ohm_m_s": {"300 K": [11, 11, 16, 130], "600 K": [14, 13, 17, 130], "900 K": [18, 18, 21, 120]}, "conductivity_over_relaxation_time_by_axis_1e18_per_ohm_m_s": {"best conducting": {"300 K": [12, 11, 18, 140], "600 K": [14, 14, 19, 140], "900 K": [19, 19, 23, 130]}, "second": {"300 K": [11, 10, 17, 140], "600 K": [14, 14, 18, 130], "900 K": [19, 19, 23, 130]}, "third": {"300 K": [11, 10, 12, 130], "600 K": [13, 13, 14, 120], "900 K": [17, 17, 19, 110]}}, "undoped_seebeck_coefficient_microvolt_per_K": {"300 K": -44, "600 K": -32, "900 K": 0}, "undoped_seebeck_coefficient_with_scattering_by_density_of_states_microvolt_per_K": {"300 K": 38, "600 K": 21, "900 K": 11}, "undoped_seebeck_coefficient_by_axis_microvolt_per_K": {"best conducting": {"300 K": -46, "600 K": -28, "900 K": 9}, "second": {"300 K": -46, "600 K": -25, "900 K": 7}, "third": {"300 K": -40, "600 K": -44, "900 K": -19}}, "undoped_conductivity_over_relaxation_time_1e18_per_ohm_m_s": {"300 K": 11, "600 K": 14, "900 K": 18}, "undoped_conductivity_over_relaxation_time_by_axis_1e18_per_ohm_m_s": {"best conducting": {"300 K": 12, "600 K": 14, "900 K": 19}, "second": {"300 K": 11, "600 K": 14, "900 K": 19}, "third": {"300 K": 11, "600 K": 13, "900 K": 17}}, "undoped_carriers_of_each_sign_per_cm3": {"300 K": 2.1e+19, "600 K": 3.4e+19, "900 K": 5.7e+19}, "fermi_level_below_the_valence_band_top_eV": {"300 K": [0.19, 0.21, 0.36, 0.66], "600 K": [0.21, 0.22, 0.34, 0.65], "900 K": [0.22, 0.23, 0.31, 0.63]}, "conductivity_mass_in_electron_masses": {"300 K": [0.098, 0.1, 0.18, 0.21], "600 K": [0.13, 0.13, 0.18, 0.22], "900 K": [0.16, 0.16, 0.19, 0.23]}, "seebeck_mass_in_electron_masses": {"300 K": [0.14, 0.14, 0.31, 1.4], "600 K": [0.19, 0.2, 0.42, 1.3], "900 K": [0.37, 0.38, 0.56, 1.2]}, "highest_power_factor_over_relaxation_time_1e10_W_per_m_K2_s": {"300 K": 24, "600 K": 71, "900 K": 120}, "doping_at_that_power_factor_per_cm3": {"300 K": 9e+20, "600 K": 8e+20, "900 K": 8e+20}, "seebeck_coefficient_at_that_power_factor_microvolt_per_K": {"300 K": 44, "600 K": 83, "900 K": 109}, "with_a_coefficient_of_at_least_100_microvolt_per_K": {"highest_power_factor_over_relaxation_time_1e10_W_per_m_K2_s": {"600 K": 64}, "doping_at_that_power_factor_per_cm3": {"600 K": 5e+20}, "seebeck_coefficient_at_that_power_factor_microvolt_per_K": {"600 K": 100}}, "overlap_of_these_bands_eV": 0.23}, "structure": {"cell": {"a": 7.373, "b": 4.268, "c": 7.39, "beta": 109.56}, "sites": [["Sn", "2m", 0.2615, 0, 0.751], ["Sn", "2n", 0.2651, 0.5, 0.2568], ["Te", "1a", 0, 0, 0], ["Se", "1f", 0, 0.5, 0.5], ["Se", "1g", 0.5, 0, 0.5], ["S", "1e", 0.5, 0.5, 0]], "relaxed_in": "r²SCAN+rVV10", "starting_structure": "a calculated one from the Alexandria database"}, "ground_state": {"method": "r²SCAN+rVV10", "program": "dft", "energy_above_hull_meV_per_atom": 74, "magnetic_order": "none"}, "notes_on_the_results": {"notes": ["The bands are r²SCAN's, corrected by a fit to HSE06's own levels at 59 k-points. Near the edges the fit misses a point that is left out of it by about 10 meV, on average.", "The bands have an overlap of 0.23 eV, against an overlap of 0.24 eV in r²SCAN with spin–orbit coupling. A narrow gap or an overlap can change much with the method, and these results with it. HSE06 was made self-consistent on a thin k-mesh, which can widen a narrow gap by about 0.05 eV.", "Within 0.3 eV of their top, the valence bands have maxima at Γ (one valley), at the zone-boundary point k = (0.5, 0.5, −0.5) (one valley, 0.03 eV lower), at a point near k = (0.12, 0, −0.12) (2 valleys, 0.22 eV lower) and at a point near k = (0.38, 0.5, −0.38) (2 valleys, 0.25 eV lower). Here k is in the reciprocal axes of the conventional cell. Valleys with a barrier of under 15 meV between them count as one.", "If the real crystal has a gap, even HSE06 may leave it too narrow or closed, since the structure was relaxed without one, which can move the bonds that set it.", "The undoped crystal's own electrons and holes change the coefficient by 10 μV/K or more up to 10¹⁹ per cm³ at 300 K, up to 10²⁰ at 600 K and up to 10²⁰ at 900 K, and the second set's often at heavier doping and lower temperature too. Those values, of which some even have their sign reversed, hang on the overlap, and on giving electrons and holes the same relaxation time.", "The undoped values hang on the overlap, and the coefficient above all on the assumption that electrons and holes have the same relaxation time. At 300 and 600 K the two sets disagree even in its sign, so the bands alone don't settle it.", "The highest power factor is sought among the dopings of 10¹⁷ to 10²¹ per cm³ that give the coefficient the carriers' own sign, and leave the Fermi level within 0.5 eV of the overlap. At 300 and 600 K its coefficient is under 100 μV/K in size, so the carriers' own conduction of heat would leave a poor thermoelectric."]}, "run_times": {"this_property": ["r²SCAN single point (8 atoms, 48 k-points): 10 s on 4 vCPUs (Intel Xeon).", "r²SCAN single point (8 atoms, 384 k-points): 11 s on 16 vCPUs (Intel Xeon).", "r²SCAN single point with band energies (8 atoms, 224 k-points, bands at 299 k-points): 17 s on 16 vCPUs (Intel Xeon).", "r²SCAN single point with band energies, 2 runs (8 atoms, 224 k-points): 31 s (bands at 15 k-points) and 41 s (bands at 40 k-points) on 4 vCPUs (Intel Xeon).", "r²SCAN+SOC single point with band energies, 11 runs (8 atoms, 240 k-points): from 26 s (bands at 10 k-points) to 65 s (bands at 130 k-points) on 16 vCPUs (Intel Xeon), summing to 8.0 min.", "Gaussian-process model of a hybrid's correction to the bands, 4 runs: 2 to 3 s each on 4 vCPUs (AMD EPYC), summing to 9 s.", "HSE06+SOC single point with band energies, 3 runs (8 atoms, 16 k-points, light settings): from 2.4 min (bands at 15 k-points) to 3.0 min (bands at 19 k-points) on 16 vCPUs (Intel Xeon), summing to 8.1 min.", "BoltzTraP2, band interpolation and Boltzmann transport (8 atoms, 8 bands, 735 irreducible k-points): 27 s on 4 vCPUs (AMD EPYC).", "BoltzTraP2, band interpolation and search for valleys (8 atoms, 8 bands, 735 irreducible k-points): 22 s on 4 vCPUs (AMD EPYC).", "Together these used 4.6 vCPU-hours."]}}